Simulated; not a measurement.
{"series": "Exchange of H in SiH2Cl2 with a co-reactant, in the gas", "what_changes": "the co-reactant", "about": "These values are gathered from the members' own records, and the series may have further members that aren't given here. A pair of members is compared in the methods that have both. The methods disagree on it if two put it in opposite orders, each by more than any stated margin, and it's otherwise too close to tell if one is within that margin. Signs are counted likewise. A percentage is null where the mean size is within the margin. Agreement between methods doesn't show that they're right.", "quantities": [{"quantity": "the reaction's enthalpy at 298 K, in kJ/mol", "methods_and_checks": ["Single points, in Gaussian bases, on PBE0-D3(BJ) structures, with shared vibrational and spin–orbit terms. CCSD(T) is in a triple-zeta basis, with MP2's correction to quadruple zeta. A member may never have been made. The check that follows covers only the members that are marked as within it. On 30 measured exchange enthalpies (nearly all the mean, per ligand, of replacing all of a centre's halides, methyls or hydrides with HF or water), ωB97M-V is off by a mean of 5 kJ/mol (11%), and passes the marks that were set beforehand."], "members": [{"member": "HF, which leaves F on the centre and gives H–H", "note": "It's within the check.", "ωB97M-V": -131.0, "PBE0-D3(BJ)": -120.5, "r²SCAN-D4": -138.0, "ωB97M(2)": -129.9, "CCSD(T)": -131.6}, {"member": "NH3, which leaves NH2 on the centre and gives H–H", "note": "It's within the check.", "ωB97M-V": -60.0, "PBE0-D3(BJ)": -55.1, "r²SCAN-D4": -62.7, "ωB97M(2)": -58.8, "CCSD(T)": -59.3}, {"member": "H2O, which leaves OH on the centre and gives H–H", "note": "It's within the check.", "ωB97M-V": -99.7, "PBE0-D3(BJ)": -92.0, "r²SCAN-D4": -105.2, "ωB97M(2)": -98.7, "CCSD(T)": -99.7}], "agreement": {"margin": 4.0, "all methods": {"on_each_member's_sign": {"agree": 3, "disagree": 0}, "on_each_pair's_order": {"agree": 3, "disagree": 0}}, "PBE0-D3(BJ) against ωB97M-V": {"on_each_member's_sign": {"agree": 3, "disagree": 0}, "on_each_pair's_order": {"agree": 3, "disagree": 0}, "mean_difference": 7.7, "mean_absolute_difference_as_percent_of_the_mean_size": 7.9, "mean_absolute_difference_in_changes_between_members_as_percent_of_their_mean_size": 7.9}, "r²SCAN-D4 against ωB97M-V": {"on_each_member's_sign": {"agree": 3, "disagree": 0}, "on_each_pair's_order": {"agree": 3, "disagree": 0}, "mean_difference": -5.07, "mean_absolute_difference_as_percent_of_the_mean_size": 5.2, "mean_absolute_difference_in_changes_between_members_as_percent_of_their_mean_size": 6.1}, "ωB97M(2) against ωB97M-V": {"on_each_member's_sign": {"agree": 3, "disagree": 0}, "on_each_pair's_order": {"agree": 3, "disagree": 0}, "mean_difference": 1.1, "mean_absolute_difference_as_percent_of_the_mean_size": 1.1, "mean_absolute_difference_in_changes_between_members_as_percent_of_their_mean_size": 0.3}, "CCSD(T) against ωB97M-V": {"on_each_member's_sign": {"agree": 3, "disagree": 0}, "on_each_pair's_order": {"agree": 3, "disagree": 0}, "mean_difference": 0.0333, "mean_absolute_difference_as_percent_of_the_mean_size": 0.4, "mean_absolute_difference_in_changes_between_members_as_percent_of_their_mean_size": 1.8}}}, {"quantity": "the saddle point's enthalpy over the separate reactants at 298 K, in kJ/mol", "methods_and_checks": ["Single points, in Gaussian bases, on PBE0-D3(BJ) structures, with shared vibrational and spin–orbit terms. CCSD(T) is in a triple-zeta basis, with MP2's correction to quadruple zeta. A member may never have been made. The check that follows covers only the members that are marked as within it. A check on 9 measured activation energies (of β-hydride elimination from alkyls of B, Al and Ga, and of the decay of SiH4, Si2H6 and GeH4) missed its marks, as only 5 gave a saddle in PBE0. With ωB97M-V added for such saddles, 9 of the same cases give one, and ωB97M-V is off by a mean of 10 kJ/mol (6.3%), and most on Si2H6, whose saddle lies under its products. Its changes between like molecules are 83% off, and too few are clear for a verdict. Any complex of the two reactants isn't calculated here. Where a Lewis acid meets a base such as NH3 or H2O, the barrier from their complex can be higher by 100 kJ/mol or more."], "members": [{"member": "HF, which leaves F on the centre and gives H–H", "ωB97M-V": 122.5, "PBE0-D3(BJ)": 116.6, "r²SCAN-D4": 104.8, "ωB97M(2)": 130.0, "CCSD(T)": 135.7}, {"member": "NH3, which leaves NH2 on the centre and gives H–H", "ωB97M-V": 144.6, "PBE0-D3(BJ)": 129.1, "r²SCAN-D4": 127.3, "ωB97M(2)": 151.5, "CCSD(T)": 154.7}, {"member": "H2O, which leaves OH on the centre and gives H–H", "ωB97M-V": 132.4, "PBE0-D3(BJ)": 123.8, "r²SCAN-D4": 117.6, "ωB97M(2)": 140.0, "CCSD(T)": 143.8}], "agreement": {"margin": 4.0, "all methods": {"on_each_member's_sign": {"agree": 3, "disagree": 0}, "on_each_pair's_order": {"agree": 3, "disagree": 0}}, "PBE0-D3(BJ) against ωB97M-V": {"on_each_member's_sign": {"agree": 3, "disagree": 0}, "on_each_pair's_order": {"agree": 3, "disagree": 0}, "mean_difference": -10.0, "mean_absolute_difference_as_percent_of_the_mean_size": 7.5, "mean_absolute_difference_in_changes_between_members_as_percent_of_their_mean_size": 43.4}, "r²SCAN-D4 against ωB97M-V": {"on_each_member's_sign": {"agree": 3, "disagree": 0}, "on_each_pair's_order": {"agree": 3, "disagree": 0}, "mean_difference": -16.6, "mean_absolute_difference_as_percent_of_the_mean_size": 12.5, "mean_absolute_difference_in_changes_between_members_as_percent_of_their_mean_size": 13.1}, "ωB97M(2) against ωB97M-V": {"on_each_member's_sign": {"agree": 3, "disagree": 0}, "on_each_pair's_order": {"agree": 3, "disagree": 0}, "mean_difference": 7.33, "mean_absolute_difference_as_percent_of_the_mean_size": 5.5, "mean_absolute_difference_in_changes_between_members_as_percent_of_their_mean_size": 3.2}, "CCSD(T) against ωB97M-V": {"on_each_member's_sign": {"agree": 3, "disagree": 0}, "on_each_pair's_order": {"agree": 3, "disagree": 0}, "mean_difference": 11.6, "mean_absolute_difference_as_percent_of_the_mean_size": 8.7, "mean_absolute_difference_in_changes_between_members_as_percent_of_their_mean_size": 14.0}}}]}